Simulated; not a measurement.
{"material": "amorphous Zr₂Al₂O₇", "defect": "Si in place of Al", "method": "These results are calculated by density functional theory, in the hybrid HSE06 unless a key names another functional. The film is modelled by 6 periodic cells, with no surface, which were chosen from 8 for a low energy and a wide gap. First the learned potential PET-MAD-S 1.6 quenched them from the melt at about 60 K/ps, with springs to keep hot anions from pairing. r²SCAN then aged each by keeping whichever of over 100 local disturbances lowered it, and r²SCAN+rVV10 relaxed it to zero stress. Plain r²SCAN then relaxed its atoms once more. Each site is a random Al atom of a cell. The film only relaxes about the defect, and isn't melted or annealed with it, so an impurity that was there during growth may be bonded otherwise. Our plane-wave PAW DFT code relaxed each charge at fixed volume and spin, first in r²SCAN (500 eV) from distorted starts and from the neighbouring charges' structures, and then in HSE06 (450 eV) from the best of those, at Γ. Spin–orbit coupling and zero-point motion are left out. Charged cells have Kumagai and Oba's correction, and vertical levels that of Gake et al., both in our own code, with the film's dielectric constants from perturbation theory in r²SCAN, at Γ in one to three of its cells.", "known_error": "In our tests, mostly on vacancies, H and main-group guests in oxides and nitrides, a site's thermodynamic level in HSE06 moved by 0.05 eV in VASP at the same structures (root mean square), by 0.2 in a cell four times as large, and by 0.2 with 60% more starts, which moved a mean of six sites by 0.1. Most hardly moved, and a few by 1 eV or more. Those starts moved HSE06's vertical levels by 0.4 eV, and formation energies in both HSE06 and r²SCAN by 0.2, apart from two sites in Si₃N₄. Where we compared them, HSE06's gaps of such cells lay from about 1.5 eV under measured ones (SiO₂ and AlN) to about 1 over (Nb₂O₅), so whether a level near an edge is in a real film's gap isn't settled.", "check_against_measurements": "In HSE06, eleven vertical levels in amorphous oxides were 0.9 eV from measured absorption, photoemission and detrapping energies (root mean square), which misses our bar of 0.6, though an absorption also has the attraction that these leave out. The error in a change was 1.2 eV, against 2.1 for predicting none. HSE06's thermodynamic levels in two silicate glasses failed against redox potentials in melts: under 80% of pairs were in order, and changes were worse than predicting none. A melt compensates each charge and these cells don't, and the errors follow the defect's charge, by about 1 eV for each unit.", "definitions": "A level is the Fermi level at which two relaxed charges are equal in energy, whatever barrier lies between them. A vertical level keeps the atoms of its first charge, and has no attraction between electron and hole. Each method's edges are its own highest filled and lowest empty levels of the same cell with nothing added. They can be tail states, and they and the film's own traps can lie on the miscoordinated atoms that a fast quench leaves. U is the level at which a charge gains an electron less that at which it loses one. It is given only at sites where every carrier is on or beside the defect, and the spin on the Si changes in both steps with no bond between anions made or broken, so its mean needn't be the difference of the mean levels. A carrier counts as spread if under about half of it lies in a sphere of 15 atoms' volume. So small a cell can't hold a shallow, hydrogen-like state. A state with no unpaired electron is spin-restricted. Each method has its own state of each charge, which is the lowest that it found, except that one with a spread carrier has to be 0.7 eV lower to count, and one with a carrier trapped elsewhere 0.5 eV. Charges that weren't tried can be lower, as the film itself can trap further carriers. A bond is any contact within 0.45 Å of the covalent radii's sum that no third atom bridges at over 80°. Formation energies have the Fermi level at the method's own valence edge, and exchange atoms with Si and fcc Al. They leave out what the glass itself gained, where undoing the defect shows a gain. If the Si held all the change, its formal valence would be the charge plus 3. An atom's spin or share is that in its Voronoi cell.", "charges_tried": ["+1", "0", "−1"], "site": "5 of 6", "place_angstrom": [3.78, 3.19, 8.09], "bonds_of_the_Al_that_was_there_in_r2scan": "O at 1.75, O at 1.83, O at 1.87, O at 1.90, O at 1.95 Å", "the_host_cells_atoms_by_number_of_bonds_in_r2scan": {"Al": {"4": 6, "5": 8, "6": 6}, "O": {"2": 1, "3": 45, "4": 22, "5": 2}, "Zr": {"5": 1, "6": 5, "7": 12, "8": 2}}, "structure_before_relaxing_made_from_the_r2scan_host": {"lattice_angstrom": [[10.869, -0.009, 0.049], [-0.009, 10.993, -0.006], [0.049, -0.006, 10.431]], "positions_angstrom": {"Al1": [4.54, 2.2, 2.85], "Al2": [7.23, 6.58, 1.4], "Al3": [8.77, 4.85, 7.53], "Al4": [7.01, 7.08, 8.87], "Al5": [2.07, 6.8, 0.19], "Al6": [7.71, 7.57, 6.02], "Al7": [2.4, 2.73, 5.15], "Al8": [10.61, 6.17, 1.85], "Al9": [0.81, 1.35, 6.95], "Al10": [2.2, 9.69, 9.17], "Al11": [6.32, 4.21, 2.94], "Al12": [1.89, 7.08, 7.37], "Al13": [0.9, 4.27, 7.18], "Al14": [6.48, 4.08, 9.86], "Al15": [10.73, 0.27, 9.33], "Al16": [2.63, 1.6, 0.32], "Al17": [9.0, 5.16, 4.29], "Al18": [6.86, 0.26, 3.56], "Al19": [4.09, 6.06, 8.89], "O20": [10.3, 10.08, 3.22], "O21": [1.22, 5.75, 6.29], "O22": [7.69, 0.36, 1.95], "O23": [5.91, 7.18, 5.48], "O24": [10.47, 1.78, 8.33], "O25": [1.42, 1.98, 3.73], "O26": [4.53, 3.98, 2.56], "O27": [4.63, 10.39, 7.67], "O28": [9.18, 8.86, 5.87], "O29": [0.25, 7.78, 7.9], "O30": [10.21, 2.39, 2.43], "O31": [8.55, 1.32, 4.14], "O32": [1.42, 8.1, 5.55], "O33": [4.32, 8.1, 2.23], "O34": [5.29, 10.44, 3.0], "O35": [7.63, 3.9, 8.44], "O36": [5.32, 7.36, 8.68], "O37": [1.88, 6.07, 2.02], "O38": [0.51, 9.73, 10.02], "O39": [10.82, 4.63, 1.04], "O40": [3.54, 6.63, 4.18], "O41": [6.42, 0.64, 5.35], "O42": [9.19, 2.91, 10.43], "O43": [3.74, 6.48, 6.97], "O44": [0.26, 7.19, 0.34], "O45": [8.87, 6.48, 2.0], "O46": [2.47, 8.55, 0.35], "O47": [7.41, 9.53, 4.18], "O48": [6.85, 8.86, 7.02], "O49": [2.08, 10.28, 2.38], "O50": [0.95, 1.31, 10.34], "O51": [6.52, 2.17, 9.91], "O52": [3.2, 10.86, 10.04], "O53": [3.78, 2.18, 9.52], "O54": [10.35, 4.6, 8.26], "O55": [3.42, 3.81, 6.41], "O56": [3.84, 1.22, 1.6], "O57": [3.95, 1.98, 4.45], "O58": [6.32, 2.14, 3.16], "O59": [8.75, 4.31, 5.85], "O60": [2.49, 1.23, 6.31], "O61": [0.74, 2.95, 6.05], "O62": [5.01, 1.94, 7.36], "O63": [8.09, 3.92, 3.42], "O64": [10.67, 5.2, 3.64], "O65": [2.02, 3.2, 0.94], "O66": [2.32, 4.39, 4.16], "O67": [6.96, 5.92, 10.2], "O68": [0.12, 7.64, 2.97], "O69": [9.61, 9.98, 8.11], "O70": [7.2, 0.06, 8.56], "O71": [9.12, 0.4, 10.19], "O72": [4.91, 4.48, 8.81], "O73": [3.83, 6.16, 0.27], "O74": [8.26, 1.65, 6.8], "O75": [1.89, 3.52, 8.45], "O76": [9.44, 9.06, 1.13], "O77": [2.25, 6.23, 8.94], "O78": [1.17, 10.76, 7.96], "O79": [8.04, 6.51, 7.5], "O80": [5.61, 10.26, 0.19], "O81": [6.89, 3.91, 1.23], "O82": [6.0, 4.2, 4.88], "O83": [10.73, 0.31, 5.83], "O84": [6.07, 6.02, 2.65], "O85": [2.76, 8.61, 7.89], "O86": [4.41, 9.47, 5.24], "O87": [7.09, 8.33, 1.95], "O88": [8.47, 6.82, 4.56], "O89": [7.97, 8.31, 9.63], "Zr90": [5.14, 0.71, 9.17], "Zr91": [10.55, 0.92, 3.88], "Zr92": [4.37, 0.57, 5.95], "Zr93": [3.9, 10.02, 1.46], "Zr94": [7.96, 10.5, 6.7], "Zr95": [8.28, 1.89, 8.83], "Zr96": [4.37, 5.26, 5.45], "Zr97": [0.68, 9.19, 1.63], "Zr98": [0.15, 9.37, 6.51], "Zr99": [9.99, 8.29, 9.5], "Zr100": [1.05, 3.66, 2.59], "Zr101": [7.61, 10.09, 0.36], "Zr102": [0.35, 3.29, 9.92], "Zr103": [8.88, 8.44, 3.13], "Zr104": [4.71, 8.46, 6.99], "Zr105": [7.42, 2.65, 5.23], "Zr106": [8.27, 2.4, 1.75], "Zr107": [3.98, 5.94, 2.19], "Zr108": [5.53, 8.5, 3.76], "Zr109": [1.43, 6.46, 4.34], "Si110": [3.78, 3.19, 8.09]}}, "gap_in_hse06_ev": 4.98, "gap_in_r2scan_ev": 3.8, "levels": [{"charges": "+1/0", "above_valence_edge_in_hse06_ev": 4.31, "below_conduction_edge_in_hse06_ev": 0.67, "above_valence_edge_in_r2scan_ev": 3.51, "notes_on_hse06": ["Here a carrier lies mainly on the film's atoms beyond the defect's first neighbours at charge 0, in a trap that the film has anyway or that the defect made."]}, {"charges": "0/−1", "above_valence_edge_in_hse06_ev": 4.64, "below_conduction_edge_in_hse06_ev": 0.34, "above_valence_edge_in_r2scan_ev": 3.72, "notes_on_hse06": ["Here a carrier lies mainly on the film's atoms beyond the defect's first neighbours at charge 0 and −1, in a trap that the film has anyway or that the defect made."]}], "states_in_hse06": [{"charge": "+1", "unpaired_electrons": 0, "lowest_of_the_charges_tried_at_fermi_levels": "below 4.31 eV", "formation_energy_in_r2scan_ev": -1.36, "correction_included_in_hse06_ev": 0.12, "bonds_of_the_added_Si": "O at 1.67, O at 1.72, O at 1.74, O at 1.75, O at 1.79 Å", "other_minima": [{"uncorrected_energy_over_this_in_hse06_ev": 0.23, "unpaired_electrons": 0}], "unpaired_electrons_tried_in_either_method": [0], "starts": {"HSE06": 2, "r²SCAN": 7}, "largest_force_ev_per_angstrom": 0.02, "relaxed_positions_of_atoms_that_moved_over_0.15_angstrom": {"O55": [3.34, 3.75, 6.54], "O60": [2.43, 1.11, 6.22], "O62": [4.79, 1.99, 7.41], "O72": [4.77, 4.4, 8.72], "Zr96": [4.22, 5.13, 5.39]}}, {"charge": "0", "unpaired_electrons": 1, "carriers": "some trapped elsewhere in the film", "lowest_of_the_charges_tried_at_fermi_levels": "above 4.31 eV and below 4.64 eV", "formation_energy_in_r2scan_ev": 2.15, "bonds_of_the_added_Si": "O at 1.66, O at 1.70, O at 1.72, O at 1.78, O at 1.79 Å", "atoms_with_most_spin": [{"atom": "Zr99", "spin": 0.5, "from_the_added_atom_angstrom": 7.1, "bonds": "O at 2.04, O at 2.07, O at 2.14, O at 2.17, O at 2.23, O at 2.31 Å"}, {"atom": "Zr101", "spin": 0.19, "from_the_added_atom_angstrom": 6.4, "bonds": "O at 2.05, O at 2.08, O at 2.09, O at 2.12, O at 2.20, O at 2.47, O at 2.54 Å"}], "other_minima": [{"uncorrected_energy_over_this_in_hse06_ev": 0.23, "unpaired_electrons": 1}], "unpaired_electrons_tried_in_either_method": [1], "starts": {"HSE06": 3, "r²SCAN": 13}, "largest_force_ev_per_angstrom": 0.029, "relaxed_positions_of_atoms_that_moved_over_0.15_angstrom": {"Al14": [7.28, 3.98, 10.1], "O40": [3.58, 6.38, 4.25], "O42": [9.01, 3.13, 10.39], "O43": [3.63, 6.67, 6.94], "O53": [3.81, 2.36, 9.45], "O55": [3.27, 3.75, 6.32], "O60": [2.42, 1.14, 6.2], "O62": [4.78, 2.02, 7.33], "O66": [2.13, 4.3, 4.07], "O67": [7.13, 5.81, 10.26], "O71": [9.13, 0.56, 10.28], "O72": [4.59, 4.57, 8.19], "O81": [6.96, 3.81, 1.38], "O89": [7.87, 8.23, 9.73], "Zr96": [4.48, 5.29, 5.71], "Zr106": [8.26, 2.27, 1.85]}}, {"charge": "−1", "unpaired_electrons": 2, "carriers": "some trapped elsewhere in the film", "lowest_of_the_charges_tried_at_fermi_levels": "above 4.64 eV", "formation_energy_in_r2scan_ev": 5.87, "correction_included_in_hse06_ev": 0.13, "bonds_of_the_added_Si": "O at 1.69, O at 1.73, O at 1.74, O at 1.74, O at 1.81 Å", "atoms_with_most_spin": [{"atom": "Zr99", "spin": 0.52, "from_the_added_atom_angstrom": 7.1, "bonds": "O at 2.03, O at 2.06, O at 2.13, O at 2.17, O at 2.23, O at 2.36 Å"}, {"atom": "Zr96", "spin": 0.5, "from_the_added_atom_angstrom": 3.5, "bonds": "O at 2.05, O at 2.10, O at 2.14, O at 2.15, O at 2.35, O at 2.55 Å"}, {"atom": "Zr107", "spin": 0.18, "from_the_added_atom_angstrom": 5.4, "bonds": "O at 2.04, O at 2.08, O at 2.12, O at 2.12, O at 2.15, O at 2.29, O at 2.75 Å"}, {"atom": "Zr101", "spin": 0.16, "from_the_added_atom_angstrom": 6.3, "bonds": "O at 2.05, O at 2.06, O at 2.07, O at 2.13, O at 2.19, O at 2.43, O at 2.52 Å"}], "other_minima": [{"uncorrected_energy_over_this_in_hse06_ev": 0.33, "unpaired_electrons": 0}], "unpaired_electrons_tried_in_either_method": [0, 2], "starts": {"HSE06": 2, "r²SCAN": 30}, "largest_force_ev_per_angstrom": 0.044, "relaxed_positions_of_atoms_that_moved_over_0.15_angstrom": {"O26": [4.57, 3.87, 2.42], "O29": [0.3, 7.92, 7.94], "O40": [3.45, 6.79, 4.21], "O62": [4.87, 2.01, 7.39], "O72": [4.79, 4.41, 8.73], "O75": [2.04, 3.54, 8.43], "Zr107": [3.94, 5.86, 2.37]}}]}